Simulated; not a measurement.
{"formula": "Cu6As4S9", "space_group": "P1", "property": "point defect", "of": {"defect": "Cu vacancy", "site": ["Cu", "1a", 0, 0, 0]}, "method": {"name": "HSE06 supercell at one k-point, with the atoms held where r²SCAN left them after a search in PBEsol, and corrected for its size", "program": "VASP 6.6.1, with our DFT code for the band gap and the permittivities, and pydefect 0.10.1 for the correction"}, "notes": ["A shallow level's depth isn't the hybrid's own, since the model takes its mass and permittivity from the study in r²SCAN.", "The remaining notes are on the crystal's structure and ground state.", "r²SCAN puts Cu's and Ag's filled d levels too high, so such a compound's gap is typically 0.6 to 1.1 eV too narrow, and can close."], "caution": "Some of these results are doubtful; see the notes after them.", "structure": {"cell": {"a": 9.078, "b": 9.07, "c": 9.829, "alpha": 90.11, "beta": 107.75, "gamma": 109.44}, "sites": [["Cu", "1a", 0, 0, 0], ["Cu", "1a", 0.0441, 0.3502, 0.8063], ["Cu", "1a", 0.1327, 0.0503, 0.3971], ["Cu", "1a", 0.3369, 0.4508, 0.5994], ["Cu", "1a", 0.378, 0.7764, 0.4043], ["Cu", "1a", 0.4468, 0.143, 0.1904], ["Cu", "1a", 0.4979, 0.4978, 0.9969], ["Cu", "1a", 0.5759, 0.1692, 0.6014], ["Cu", "1a", 0.647, 0.5259, 0.3848], ["Cu", "1a", 0.6911, 0.9051, 0.1918], ["Cu", "1a", 0.8043, 0.5962, 0.8066], ["Cu", "1a", 0.8518, 0.9369, 0.6099], ["As", "1a", 0.091, 0.6983, 0.6134], ["As", "1a", 0.1764, 0.3894, 0.2177], ["As", "1a", 0.2558, 0.7536, 0.999], ["As", "1a", 0.2811, 0.0657, 0.7817], ["As", "1a", 0.5095, 0.8319, 0.7843], ["As", "1a", 0.756, 0.2549, 1.0007], ["As", "1a", 0.8713, 0.2854, 0.3738], ["As", "1a", 0.9286, 0.6106, 0.2052], ["S", "1a", 0.054, 0.1022, 0.8004], ["S", "1a", 0.0816, 0.4387, 0.5982], ["S", "1a", 0.1313, 0.7963, 0.3941], ["S", "1a", 0.2015, 0.1509, 0.2019], ["S", "1a", 0.2493, 0.4914, 1.0094], ["S", "1a", 0.3359, 0.1976, 0.6002], ["S", "1a", 0.4014, 0.5328, 0.3963], ["S", "1a", 0.4363, 0.8856, 0.2058], ["S", "1a", 0.4889, 0.2433, 0.9887], ["S", "1a", 0.549, 0.5988, 0.7955], ["S", "1a", 0.5932, 0.9258, 0.5995], ["S", "1a", 0.6343, 0.2735, 0.4048], ["S", "1a", 0.6999, 0.6543, 0.1972], ["S", "1a", 0.7409, 0.9893, 0.9866], ["S", "1a", 0.7831, 0.3352, 0.7942], ["S", "1a", 0.8367, 0.6815, 0.5946], ["S", "1a", 0.8799, 0.0429, 0.4027], ["S", "1a", 0.9964, 0.7473, 0.0107]], "relaxed_in": "r²SCAN", "starting_structure": "a measured one from the Crystallography Open Database"}, "values": {"host_band_gap_eV": 1.11, "stable_charges": [0, -1], "transition_levels": [{"charges": "0/-1", "above_valence_band_eV": 0.04, "below_conduction_band_eV": 1.07, "kind": "shallow acceptor"}]}, "ground_state": {"method": "r²SCAN", "program": "our DFT code", "energy_above_hull_meV_per_atom": 32, "magnetic_order": "none"}, "notes_on_the_results": {"notes": ["Charges from +1 to −1 were calculated, in a supercell of 76 atoms whose images lie 10.5 Å apart. There, at one mean-value k-point, away from Γ, VASP relaxed eight defect structures with PBEsol, and then, with r²SCAN, the best at each charge that the defect held. A relaxation stops, often at its first step in the second functional, once it is predicted to gain under 4 meV more in the first or 8 meV in the second, and that gain is counted. One that runs out of steps may have up to 50 meV left. The size correction (after Kumagai and Oba) uses a static permittivity of 13.0 to 15.3 by axis, from our DFT code's perturbation theory with r²SCAN. That functional gives this crystal a direct gap of only 0.52 eV, so the permittivity is a rough one, from a coarse k-mesh that avoids the points of high symmetry. Of three sites it is on the one that is lowest at a charge of −1, by 0.15 and 0.22 eV in PBEsol. Its other charges were started only there, and on another site its levels may differ. Of the twelve sites that Cu has, only three were calculated.", "VASP then ran HSE06 on two of the defect's structures and on the perfect cell, with the atoms held. Those are the states that were stable in r²SCAN or might become so, and the hybrid hasn't tested any other charge. The valence-band top is the perfect cell's highest level, moved by r²SCAN's step from its k-point to the true top, and the gap of 1.1 eV is HSE06's by our DFT code.", "As the Fermi level rises through the gap, the defect's charge goes from 0 to −1. (0/−1) is shallow: no deeper state of its hole was found, and a hydrogen-like model with a calculated band mass of 0.54 free-electron masses binds it by roughly 0.036 eV. No positive state was found to be stable in the gap.", "Counting from the valence-band top, the study from r²SCAN's energies, in the same gap, has (0/−1) shallow, about 0.036 eV from the valence-band top by a hydrogen-like model.", "At a charge of −1, its 4 nearest S (at first 2.29 Å away) move by under 0.05 Å on average.", "In HSE06 some of the charge is in a band at a charge of 0, so that state is left out.", "These further numbers aren't settled. A state at a charge of 0 isn't counted, since some of the charge is in a band. If it is counted, then by HSE06's own states, at 0 and −1, (0/−1) lies 0.00 eV above the valence-band top. The energy of so spread a hole depends on the cell. At its one k-point, the perfect crystal's highest filled level lies 0.20 eV below the valence-band top, and the hole gains up to 0.09 eV by exchange with itself."], "on_the_method": {"known_error": "This sort of defect wasn't checked systematically, but donors' levels deeper than 0.1 eV were 0.3 eV from measured ones on average, and anion vacancies' 0.5 eV."}}, "run_times": {"this_property": ["Our DFT code, r²SCAN single point (38 atoms, 18 k-points): 11 s on 16 vCPUs (AMD EPYC).", "Our DFT code, HSE06 single point with band energies (38 atoms, 12 k-points, bands at 3 k-points): 6.2 min on 32 vCPUs (AMD EPYC).", "Our DFT code, r²SCAN single point with band energies (38 atoms, 36 k-points, bands at 4 k-points): 49 s on 16 vCPUs (AMD EPYC).", "Our DFT code, r²SCAN DFPT permittivity and Born charges with their ground state (38 atoms, 12 k-points): 25 min on 16 vCPUs (AMD EPYC).", "Our DFT code, r²SCAN DFPT Γ-point phonons with their ground state (38 atoms, 12 k-points): 8.3 min on 16 vCPUs (AMD EPYC).", "pydefect, finite-size charge corrections, 8 runs: 2 to 3 s each on 4 vCPUs, summing to 17 s.", "Its runs, timed or not, include those on the perfect crystal, and the semilocal search for the defect's structures."]}}